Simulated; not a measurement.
{"formula": "Nb3Au", "space_group": "Pm-3n", "property": "relaxed structure and ground state", "method": {"name": "optB86b-vdW", "program": "VASP 6.6.1", "in_general": "The crystal is relaxed with density functional theory in VASP, a plane-wave PAW code, using optB86b-vdW, a nonlocal van der Waals functional, with spin. DFT starts from a learned potential's guess (PET-MAD or PET-OMat) where that lies near the starting structure, and from the starting structure too where the guess goes far. A few collinear magnetic orders are tried wherever a moment survives, and the relaxation keeps the starting symmetry unless such an order lowers it. All this is at 0 K, for perfectly ordered crystals, without zero-point energy, spin–orbit coupling or a Hubbard U. VASP gives the energies, forces and stresses, and our own optimiser moves the atoms and the cell, with the stress corrected for the finite cutoff."}, "values": {"volume_Å3_per_atom": 17.62, "density_g_per_cm3": 11.21, "formation_energy_eV_per_atom": -0.113, "band_gap_eV": 0.0, "magnetic_order": "none"}, "structure": {"cell": {"a": 5.204}, "sites": [["Nb", "6c", 0.25, 0, 0.5], ["Au", "2a", 0, 0, 0]], "relaxed_in": "optB86b-vdW", "starting_structure": "a measured one from the Crystallography Open Database", "before_relaxation": {"space_group": "Pm-3n", "cell": {"a": 5.208}, "sites": [["Nb", "6c", 0.25, 0, 0.5], ["Au", "2a", 0, 0, 0]]}}, "measured": ["Measured at an unlisted temperature: a = 5.208 Å (Flükiger et al., Physics Letters A, 1969; COD 1510254). The relaxed volume is 0.2% smaller."], "notes_on_the_results": {"notes": ["Relaxed Nb₃Au: space group Pm-3n, 8 atoms in the primitive cell, 17.62 Å³ per atom, 11.21 g/cm³", "Neighbours: Nb has 10 Nb (2 at 2.60 and 8 at 3.19 Å) and 4 Au at 2.91 Å. Au has 12 Nb at 2.91 Å [icosahedron].", "Formation energy: −0.113 eV per atom, from bcc Nb (space group Im-3m) and fcc Au (space group Fm-3m).", "Magnetism: no moments. No lower state came from starting with parallel or opposed spins.", "Band gap (optB86b-vdW): none, so it is a metal. The density of states at the Fermi level, averaged over about 0.1 eV, is 1.69 per eV per atom."]}, "run_times": {"this_calculation": ["VASP, optB86b-vdW single point, 6 runs (8 atoms): from 32 s (32 k-points, spin-polarised, light settings) to 1.8 min (256 k-points, spin-polarised, light settings) on 16 vCPUs, summing to 6.7 min.", "VASP, optB86b-vdW single point, 3 runs (16 atoms, 128 k-points, spin-polarised, light settings): 3.8 to 6.9 min each on 32 vCPUs (AMD EPYC), summing to 15 min.", "The learned potential PET-OMat, finite-difference Hessian to precondition DFT's relaxation (8 atoms): 11 s on 4 vCPUs (AMD EPYC).", "VASP, optB86b-vdW relaxation (8 atoms, 128 k-points, 3 steps): 2.7 min on 16 vCPUs (Intel Xeon).", "VASP, optB86b-vdW single point with band energies (8 atoms, 500 k-points, bands at 48 k-points): 76 s on 16 vCPUs (AMD EPYC).", "Together these used 11 vCPU-hours."]}}